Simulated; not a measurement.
{"formula": "TiMnCu4In2", "space_group": "P4/mmm", "property": "plasma frequency and Fermi velocity", "method": {"name": "r²SCAN", "program": "The DFT code and BoltzTraP2 26.3.1", "known_error": "In our tests on 28 metals, its plasma frequencies missed the measured ones by 13% in the median and were mostly too high, most of all in the magnets Fe and FeSn, at 1.7 and 2.6 times the measured."}, "notes": ["BoltzTraP2 interpolated the bands from 168 irreducible k-points. The sums over the Fermi surface are at 300 K, without spin–orbit coupling. The plasma frequency is Drude's, unscreened. All electrons are taken to have one mean free path λ, which isn't calculated. Correlations that make electrons heavier are left out.", "These are the figures of the magnetic order that is given, and can change much with that order.", "The remaining notes are on the crystal's structure and ground state.", "r²SCAN can give a metal moments that are too large, or that the real one lacks, and can choose the wrong order."], "values": {"plasma_frequency_eV": 4.19, "rms_fermi_velocity_1e5_m_per_s": 4.99, "resistivity_times_mean_free_path_1e-16_ohm_m2": 15.5, "lowest_plasma_frequency_eV": 4.03, "highest_plasma_frequency_eV": 4.5, "resistivity_times_mean_free_path_along_best_axis_1e-16_ohm_m2": 12.7, "resistivity_times_mean_free_path_along_worst_axis_1e-16_ohm_m2": 17.3, "spin_polarisation_of_current_percent": -2}, "structure": {"cell": {"a": 4.391, "c": 6.156}, "sites": [["Ti", "1a", 0, 0, 0], ["Mn", "1d", 0.5, 0.5, 0.5], ["Cu", "4i", 0, 0.5, 0.2493], ["In", "1b", 0, 0, 0.5], ["In", "1c", 0.5, 0.5, 0]], "relaxed_in": "r²SCAN", "starting_structure": "a calculated one from the Open Quantum Materials Database"}, "ground_state": {"method": "r²SCAN", "program": "dft", "energy_above_hull_meV_per_atom": 26, "magnetic_order": "ferromagnetic"}, "notes_on_the_results": {"notes": ["The plasma frequency is 4.03 eV in the ab plane and 4.50 along c, with a root mean square of 4.19.", "The resistivity times λ is 17.3 × 10⁻¹⁶ Ω m² in the ab plane and 12.7 along c, with a harmonic mean of 15.5.", "The mean plasma frequency is 2.94 eV for the majority spin and 2.99 eV for the minority spin, which add in squares. In these sums the two spins have 0.25 and 0.15 states per eV and atom, with root-mean-square velocities of 4.42 and 5.81 × 10⁵ m/s. With one relaxation time, the current's spin polarisation is 2%, in favour of the minority spin."]}, "run_times": {"this_property": ["r²SCAN single point with band energies, 3 runs (8 atoms, 784 k-points, spin-polarised): from 10 s (bands at 75 k-points) to 40 s (bands at 320 k-points) on 16 vCPUs, summing to 65 s.", "BoltzTraP2, band interpolation and Boltzmann transport, 2 runs (8 atoms, 9 bands): 9 s (75 irreducible k-points) and 12 s (168 irreducible k-points) on 4 vCPUs (AMD EPYC).", "Together these used 19 vCPU-minutes."]}}